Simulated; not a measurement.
{"subject": "Diffusion of one Cu adatom on W(110) with Ag in a quarter of its top layer", "series": ["Adatoms on W(110) with Ag in a quarter of its top layer, in which the adatom changes", "Cu adatoms on W(110), with a solute in a quarter of its top layer, in which the solute changes"], "substrate": "The cell has Ag₄W₆₀ and one adatom, in 10.95 × 10.95 Å at 109°, and is 22.2 Å high. It was cut from the bcc crystal (a = 3.162 Å in r²SCAN+rVV10), with close-packed rows along x, and its lowest 32 atoms are held. The added element's arrangement is a chosen model, p(2×2), and wasn't compared with others, such as mixed, clustered or misfitted ones. The clean slab was relaxed in each semilocal method, also from one random shake, which found nothing lower by over 0.02 eV. No other reconstruction was tried, whatever the real face does.", "method": {"r²SCAN+rVV10": "Plane-wave PAW in the DFT code, with a cutoff of 450 eV (the middle of a smooth one), 3 × 3 k-points centred on Γ, Gaussian smearing of 0.15 eV extrapolated to zero, and a dipole correction. Sites and saddles were run without spin, unless a test of each found a lower magnetic state. Each site and saddle is converged to 0.03 eV/Å on DFT's own forces, and each saddle's DFT curvature along its path is negative or nearly zero, unless a doubt says otherwise. Forces had an SCF tolerance of 1e-6 eV an atom, which is looser than the default. Each energy had the default, and the program's search for lower electronic states.", "PBEsol": "Converged in the same way at its own lattice constant (-0.2%), with a cutoff of 420 eV. Its points began at r²SCAN+rVV10's, and it had no search of its own for other sites or paths.", "RPBE": "Converged in the same way at its own lattice constant (+1.1%), with a cutoff of 420 eV. Its points began at r²SCAN+rVV10's, and it had no search of its own for other sites or paths.", "search": "The learned potential PET-MAD-S v1.6.0 and then PET-OMat-S v1.0.0, corrected to this case's 41 r²SCAN+rVV10 points, proposed the structures. From 14 unlike places it found 2 sites and traced 4 paths between sites, and 5 exchanges with one surface atom, of which DFT followed the lowest if it came within about 0.6 eV of the hops. Every energy here is DFT's, but which sites a saddle joins, and the stability of each point in other directions, rest on that corrected potential.", "left_out": "The energies have no zero-point or thermal part, and no spin–orbit coupling. The cell is neutral, and the surface has no defects but those named."}, "known_errors": ["No measurement on a strained, capped, alloyed or partly covered metal was compared. Against 87 measured barriers on flat faces, mostly of metals, r²SCAN+rVV10's median error is 26% (0.08 eV), more often too high than too low, which misses our mark of 20%. Between cases that share an adatom or a substrate and differ by over 0.1 eV, it has the right order in 169 of 186 pairs, with a mean error of 47% of the mean difference. The measurements have errors too, and those of different laboratories sometimes differ severalfold. On the 67 that all three have, the median errors are 25% in r²SCAN+rVV10, 26% in PBEsol and 19% in RPBE.", "Against 26 measured adsorption energies of metal atoms, nearly all on metals, r²SCAN+rVV10's median error is 26% (0.53 eV; always guessing the measured median gives 15%), and it binds too strongly in 21. That misses our mark of 10%.", "A harder search from other starts, begun on another potential, was made for 24 random cases of this sort. It changed none of 31 barriers by over 0.03 eV, and 2 more had a value in only one of the searches. Rearranged structures are only met by chance, and it met one over 0.1 eV below the usual search's lowest in 1 of those cases. In one its lowest site was 1.6 eV (20%) higher.", "In 15 random cases on flat metals, two more layers with a finer k-mesh and more vacuum changed barriers by a mean of 0.01 eV (2% of their mean size) and at most 0.03 eV, and adsorption energies by a mean of 0.04 eV (1% or less of their mean size) and at most 0.14 eV. In 1 case the larger cell gave no barrier. In one more the two cells' lowest sites were unlike structures, 2.8 eV apart.", "In 11 random cases on flat metals, a wider cell changed barriers by a mean of 0.01 eV (3% of their mean size) and at most 0.07 eV, and adsorption energies by a mean of 0.04 eV (1% of their mean size) and at most 0.11 eV. In one more the two cells' lowest sites were unlike structures, 1.1 eV apart."], "meanings": "An adsorption energy is from the clean slab and the free atom, and is negative where the atom binds. A barrier for hopping is the highest saddle on the lowest route that was found from the adatom's lowest site to a copy of it, less that site's energy. A structure counts as rearranged, and not as a site, if an atom of the slab has left its place, or if the adatom lies over 2 Å below where it would touch the slab from above (by covalent radii). In an exchange the adatom takes a surface atom's place, and that atom becomes the adatom. Its barrier also counts from the lowest site.", "energies_eV": {"barrier for hopping, in the easiest direction": {"r²SCAN+rVV10": 0.681, "PBEsol": 0.689, "RPBE": 0.62}, "barrier for exchange with a surface atom": {"r²SCAN+rVV10": 0.5, "PBEsol": 0.524, "RPBE": 0.406}, "adsorption energy": {"r²SCAN+rVV10": -4.016, "PBEsol": -3.96, "RPBE": -3.166}}, "agreement_between_methods": ["The barrier for hopping spans 0.069 eV among these 3 methods, or 10% of their mean size.", "The adsorption energy spans 0.850 eV among these 3 methods, or 23% of their mean size.", "Of the easiest hop and exchange, exchange is lower in r²SCAN+rVV10, PBEsol and RPBE.", "They agree on the sign of each energy that more than one of them gives."], "rates_per_second": {"about": "At 25, 100, 250 and 400 °C, for crossing one copy of that saddle from the site that its barrier counts from, by transition-state theory with no tunnelling or recrossing. Every method takes r²SCAN+rVV10's prefactors, which treat the adatom alone, on a held slab, as a quantum harmonic oscillator. The prefactors haven't been checked against measurements, and an error of 0.1 eV in a barrier changes a rate 49-fold at 25 °C and 5.6-fold at 400 °C.", "hopping, in the easiest direction": {"prefactor": "2.2e12, 2.1e12, 2.1e12, 2.1e12 (from vibrations of 2.3, 3.3 and 5.5 THz at the site, and 3.3 and 5.8 THz across the saddle)", "r²SCAN+rVV10": "6.6e0, 1.4e3, 5.9e5, 1.7e7", "PBEsol": "4.9e0, 1.1e3, 5.0e5, 1.5e7", "RPBE": "7.1e1, 9.1e3, 2.3e6, 4.9e7", "fastest_over_slowest": "15, 8.5, 4.6, 3.3"}, "exchange with a surface atom": {"prefactor": "2.2e12, 2.1e12, 2.1e12, 2.1e12 (assumed to be that for hopping in the easiest direction, so these rates may be tenfold off or more)", "r²SCAN+rVV10": "7.6e3, 3.8e5, 3.3e7, 3.9e8", "PBEsol": "3.0e3, 1.8e5, 1.9e7, 2.6e8", "RPBE": "3.0e5, 7.1e6, 2.6e8, 2.0e9", "fastest_over_slowest": "99, 39, 14, 7.6"}}, "routes_in_r²SCAN+rVV10": {"barrier for hopping, in the easiest direction": "Routes of this height span the whole plane. On the corrected potential one of them has 2 moves, of 3.1 and 2.4 Å, and advances by (-1.8, 5.2) Å.", "barrier for exchange with a surface atom": "On the corrected potential the Ag atom that is pushed out ends 3.1 Å from where the adatom was."}, "sites_and_saddles_in_r²SCAN+rVV10": {"lowest site": {"place": "0.3 Å from a long bridge (the lattice's own site)", "nearest_neighbours_A": "2 W at 2.55, 1 W at 2.66, 1 Ag at 2.84", "height_over_the_clean_slab's_outermost_atom_A": 1.41, "most_displaced_atom_of_the_slab": "Ag, by 0.14 Å", "adatom's_Bader_charge_e": -0.22, "adatom's_Hirshfeld_moment_muB": 0.0, "change_in_the_work_function_eV": -0.19, "atoms_around_the_adatom_A": "Cu 0.00 0.00 0.00; W -0.65 -1.56 -1.91; W 1.25 1.13 -1.91; W -1.57 1.11 -1.83; Ag 2.08 -1.47 -1.27; Ag -3.39 -1.50 -1.39; Ag 0.28 3.70 -1.39; W 0.31 -0.22 -3.99"}, "saddle of the hop": {"energy_over_the_lowest_site_eV": 0.681, "place": "0.4 Å from a short bridge", "nearest_neighbours_A": "1 W at 2.40, 1 Ag at 2.52", "height_over_the_clean_slab's_outermost_atom_A": 1.66, "most_displaced_atom_of_the_slab": "Ag, by 0.10 Å", "adatom's_Bader_charge_e": -0.06, "adatom's_Hirshfeld_moment_muB": 0.0, "change_in_the_work_function_eV": -0.25, "adatom's_rough_share_of_the_motion_along_the_path": 0.98, "atoms_around_the_adatom_A": "Cu 0.00 0.00 0.00; W -0.95 -0.04 -2.20; Ag 1.90 -0.03 -1.64; W -0.01 -2.59 -2.07; W 0.89 2.50 -2.15; W -1.86 2.55 -2.08; Ag -3.66 0.01 -1.58"}, "saddle of the exchange": {"energy_over_the_lowest_site_eV": 0.5, "nearest_neighbours_A": "1 Ag at 2.46, 1 W at 2.49, 2 W at 2.63", "height_over_the_clean_slab's_outermost_atom_A": 1.11, "most_displaced_atom_of_the_slab": "Ag, by 1.65 Å, with its neighbours 1 Cu at 2.46, 1 W at 2.76, 1 W at 2.78, 1 W at 2.79 Å", "adatom's_Bader_charge_e": -0.28, "adatom's_Hirshfeld_moment_muB": 0.0, "change_in_the_work_function_eV": -0.16, "adatom's_rough_share_of_the_motion_along_the_path": 0.48, "atoms_around_the_adatom_A": "Cu 0.00 0.00 0.00; Ag 1.42 2.00 0.13; W -1.11 -1.57 -1.58; W 1.63 -1.32 -1.59; W -1.78 1.10 -1.59; W -0.14 -0.20 -3.70; W 3.43 1.14 -1.60; W -0.07 3.61 -1.60"}, "end of the exchange": {"nearest_neighbours_A": "1 Ag at 2.54, 1 W at 2.58, 2 W at 2.63, 2 W at 2.76, 1 W at 2.79, 1 W at 2.97, 2 W at 3.04", "height_over_the_clean_slab's_outermost_atom_A": -0.47, "most_displaced_atom_of_the_slab": "Ag, by 2.05 Å, with its neighbours 1 Cu at 2.54, 1 W at 2.73, 2 W at 2.95 Å", "place": "in the place of the atom that it pushed out", "adatom's_Bader_charge_e": -0.31, "adatom's_Hirshfeld_moment_muB": 0.0, "change_in_the_work_function_eV": -0.32, "atoms_around_the_adatom_A": "Cu 0.00 0.00 0.00; Ag 0.90 1.27 2.01; W -0.82 -1.16 -2.16; W 1.02 -2.42 -0.03; W -2.62 0.16 -0.03; W 2.75 0.17 0.00; W -0.76 2.65 0.00; W 1.05 1.48 -2.12; W -1.71 -2.42 0.00; W 1.89 -1.10 -2.11; W -1.67 1.41 -2.11; W 1.98 2.80 0.02"}, "other site 1": {"energy_over_the_lowest_site_eV": 0.23, "place": "0.2 Å from a long bridge (the lattice's own site)", "nearest_neighbours_A": "1 W at 2.44, 1 Ag at 2.47, 1 W at 2.82, 1 W at 2.86", "height_over_the_clean_slab's_outermost_atom_A": 1.43, "most_displaced_atom_of_the_slab": "Ag, by 0.43 Å", "adatom's_Bader_charge_e": -0.17, "adatom's_Hirshfeld_moment_muB": 0.0, "change_in_the_work_function_eV": -0.2, "atoms_around_the_adatom_A": "Cu 0.00 0.00 0.00; W -0.90 -1.22 -1.91; Ag 1.22 1.77 -1.23; W 1.85 -0.97 -1.89; W -1.58 1.45 -1.89; W 0.07 0.15 -4.02"}}, "clean_surface": {"work_function_eV": {"r²SCAN+rVV10": 4.97, "PBEsol": 4.92, "RPBE": 4.68}, "top_layer's_d_band_centre_from_the_Fermi_level_eV": {"r²SCAN+rVV10": {"Ag": -4.46, "W": 0.01}}}, "free_atom": {"moment_muB": {"r²SCAN+rVV10": 1.0, "PBEsol": 1.0, "RPBE": 1.0}}, "run_times": ["r²SCAN+rVV10 relaxation of a bulk metal in the DFT code (1 atoms): 9 s on 8 vCPUs (AMD EPYC).", "r²SCAN+rVV10 relaxation of a clean slab (64 atoms): 415 s on 16 vCPUs (AMD EPYC).", "search for sites and paths on the learned potential PET-MAD-S v1.6.0 (65 atoms): 1,318 s on 8 vCPUs (AMD EPYC).", "r²SCAN+rVV10 single points that steer the search in the DFT code, 7 runs (65 atoms): 153 to 407 s each on 16 vCPUs (AMD EPYC, Intel Xeon).", "search for sites and paths on the learned potential PET-OMat-S v1.0.0, corrected to the DFT points so far (65 atoms): 241 s on 16 vCPUs (Intel Xeon).", "search for sites and paths on the learned potential PET-OMat-S v1.0.0, corrected to the DFT points so far, 2 runs (65 atoms): 377 to 460 s each on 8 vCPUs (Intel Xeon).", "r²SCAN+rVV10 points that settle a minimum, and its search for lower states, in the DFT code, 3 runs (65 atoms): 495 to 1,494 s each on 16 vCPUs (AMD EPYC, Intel Xeon).", "r²SCAN+rVV10 points that settle a saddle, and its search for lower states, in the DFT code, 2 runs (65 atoms): 502 to 886 s each on 16 vCPUs (AMD EPYC, Intel Xeon).", "r²SCAN+rVV10 single point of a clean slab, with the search for lower states, in the DFT code (64 atoms): 972 s on 16 vCPUs (Intel Xeon).", "r²SCAN+rVV10 states of a free atom in the DFT code (1 atoms): 31 s on 8 vCPUs (AMD EPYC).", "r²SCAN+rVV10 single points for the adatom's vibrations in the DFT code, 2 runs (65 atoms): 225 to 503 s each on 16 vCPUs (AMD EPYC, Intel Xeon).", "PBEsol relaxation of a bulk metal in the DFT code (1 atoms): 8 s on 8 vCPUs (AMD EPYC).", "PBEsol relaxation of a clean slab, 2 runs (64 atoms): 48 to 308 s each on 16 vCPUs (AMD EPYC 9755, Intel Xeon).", "PBEsol single point of a clean slab, with the search for lower states, in the DFT code (64 atoms): 488 s on 16 vCPUs (Intel Xeon).", "PBEsol states of a free atom in the DFT code (1 atoms): 11 s on 8 vCPUs (AMD EPYC).", "PBEsol points that settle a minimum, and its search for lower states, in the DFT code, 2 runs (65 atoms): 305 to 353 s each on 16 vCPUs (AMD EPYC, Intel Xeon 6975P-C).", "PBEsol points that settle a saddle, and its search for lower states, in the DFT code, 2 runs (65 atoms): 380 to 409 s each on 16 vCPUs (Intel Xeon, Intel Xeon 6975P-C).", "RPBE relaxation of a bulk metal in the DFT code (1 atoms): 7 s on 8 vCPUs (AMD EPYC).", "RPBE relaxation of a clean slab, 2 runs (64 atoms): 33 to 296 s each on 16 vCPUs (AMD EPYC, Intel Xeon).", "RPBE single point of a clean slab, with the search for lower states, in the DFT code (64 atoms): 277 s on 16 vCPUs (AMD EPYC).", "RPBE states of a free atom in the DFT code (1 atoms): 11 s on 8 vCPUs (AMD EPYC).", "RPBE points that settle a minimum, and its search for lower states, in the DFT code, 2 runs (65 atoms): 515 to 1,046 s each on 16 vCPUs (Intel Xeon, Intel Xeon Platinum 8375C).", "RPBE points that settle a saddle, and its search for lower states, in the DFT code, 2 runs (65 atoms): 486 to 551 s each on 16 vCPUs (AMD EPYC 9755, Intel Xeon)."]}